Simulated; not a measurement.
{"formula": "Ag4InF8", "space_group": "R-3m", "property": "electric field gradients and quadrupole couplings", "method": {"name": "r²SCAN", "program": "dft", "known_error": "In our tests on 74 crystals, none a known magnet or with a U, 83 quadrupole couplings lay typically 10% from the measured ones, but small ones can be far off, and in four salts with nearly degenerate d orbitals Fe's Mössbauer splittings were mostly 1.6 to 3 times too large."}, "notes": ["The gradients are for atoms at rest. Vzz is the tensor's principal value of largest size. A coupling is the size of eQVzz/h, for the isotope's tabulated quadrupole moment Q (Stone, IAEA, INDC(NDS)-0833, 2021). A site's number counts its element's sites in the structure's order.", "Spin–orbit coupling is left out, which can move the gradients at and beside In. In our tests it moved some heavy elements' by next to nothing, and Bi's in Bi₂Se₃ by over half.", "The gradients are those of the magnetic state, whose order, uneven filling of the orbitals or slight distortion can give a site a gradient or an asymmetry that the structure's symmetry forbids. Where it makes a site's atoms differ, the largest is given. An NQR line leaves out the hyperfine field of that order, which would split it.", "The remaining notes are on the crystal's structure and ground state.", "Without a U, r²SCAN can turn an insulating oxide or halide with moments into a metal.", "r²SCAN can give a metal moments that are too large, or that the real one lacks, and can choose the wrong order."], "caution": "The crystal's structure or ground state is in some doubt; see the notes after the results.", "values": {"sites": {"Ag1": {"Vzz_1e21_V_per_m2": -2.17, "asymmetry": 0.0}, "Ag2": {"Vzz_1e21_V_per_m2": -4.41, "asymmetry": 0.14}, "In": {"Vzz_1e21_V_per_m2": -1.62, "asymmetry": 0.0, "Vzz_axis": "along c", "isotope": "115In", "quadrupole_coupling_size_MHz": 30.2, "highest_NQR_line_MHz": 5.04}, "F1": {"Vzz_1e21_V_per_m2": -6.78, "asymmetry": 0.0}, "F2": {"Vzz_1e21_V_per_m2": 7.73, "asymmetry": 0.2}}}, "structure": {"cell": {"a": 6.762, "c": 16.941}, "sites": [["Ag", "3a", 0, 0, 0], ["Ag", "9e", 0.5, 0, 0], ["In", "3b", 0, 0, 0.5], ["F", "6c", 0, 0, 0.2765], ["F", "18h", 0.1447, 0.8553, 0.5737]], "relaxed_in": "r²SCAN", "starting_structure": "a calculated one from the Alexandria database"}, "ground_state": {"method": "r²SCAN", "program": "dft", "energy_above_hull_meV_per_atom": 127, "magnetic_order": "ferromagnetic", "kind_of_order_is_decided_in_this_method": false}, "notes_on_the_results": {"notes": ["By Löwdin's projections, In's p orbital along the axis of Vzz holds 0.36 electrons, and the two across it 0.31 each on average. These counts move charge from anions to cations, so they compare only between sites with like neighbours, and to about 0.03 electron. In our tests an imbalance of under 0.2 electron followed the gradient poorly.", "At Ag1, Ag2, F1 and F2, a coarser mesh of k-points may change the gradient by up to a quarter, or by 0.04 × 10²¹ V/m² where it is small.", "The remaining notes are on the crystal's structure and ground state.", "The magnetic order is undecided, since the lowest states are too close to rank with confidence.", "The ground state's Fermi level lies about 0.2 eV below a gap of about 1.0 eV, with 1 hole between them for every 13 atoms."]}, "run_times": {"this_property": ["r²SCAN single point with electric field gradients, 2 runs (13 atoms, spin-polarised): 23 s (432 k-points) and 81 s (1,024 k-points) on 16 vCPUs.", "r²SCAN single point (13 atoms, 8×8×8 k-mesh, spin-polarised): 31 s on 16 vCPUs (AMD EPYC).", "Together these used 36 vCPU-minutes."]}}